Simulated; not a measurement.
{"formula": "BiCu2AlSe4", "space_group": "I-42m", "property": "orbital make-up of the electronic states", "method": {"name": "r²SCAN+rVV10, with Löwdin's projections of the states", "program": "our DFT code", "known_error": "In our tests on 61 crystals, our DFT code and VASP agreed within 0.05 eV on a centre and 1 point on a share nine times in ten, but another choice of orbitals often changes a share by 10 to 60% of itself, and typically moves a centre by 0.1 eV, or by 0.3 for an early metal's d and 0.7 for a metal's p."}, "notes": ["Our DFT code projects the states on free atoms' orbitals, made orthogonal by Löwdin's method, and our own script averages over energy, so counts and shares are approximate.", "A shell's centre is the mean energy of the middle 80% of its filled states, over all its element's atoms, and its marks are the means around their 10% and 90% points. Its count includes its share of the bonds, so a formally empty shell has one too.", "The shares of the highest filled and the lowest empty state are means over any states that are degenerate with them. Those within 0.3 eV can differ, since a flatter band nearby can outweigh that state.", "The rest of the states lies in shells that aren't named, such as most elements' outer s, or in no orbital, as between the atoms. Most metals' empty p shells aren't projected on, so their neighbours' counts and shares take in part of that weight.", "These states are calculated without spin–orbit coupling, which would split Bi 6p and Se 4p, and could mix or swap the make-up of the band edges.", "The remaining notes are on the crystal's structure and ground state.", "The ground state's two gaps alone don't show whether spin–orbit coupling has inverted the bands.", "r²SCAN+rVV10 puts Cu's and Ag's filled d levels too high, so such a compound's gap is typically 0.6 to 1.1 eV too narrow, and can close.", "With spin–orbit coupling a gap in r²SCAN+rVV10 is usually too narrow, unless the bands are inverted, so it needn't be nearer the real one than the gap without."], "values": {"filled_shells": {"Bi 6s": {"electrons_per_atom": 2.0, "centre_eV": -11.06, "lower_mark_eV": -14.4, "upper_mark_eV": -4.7}, "Bi 6p": {"electrons_per_atom": 2.3, "centre_eV": null, "lower_mark_eV": null, "upper_mark_eV": -1.4}, "Cu 3d": {"electrons_per_atom": 9.8, "centre_eV": -1.84, "lower_mark_eV": -3.6, "upper_mark_eV": -0.8}, "Al 3p": {"electrons_per_atom": 1.7, "centre_eV": null, "lower_mark_eV": null, "upper_mark_eV": -1.8}, "Se 4p": {"electrons_per_atom": 4.7, "centre_eV": -3.67, "lower_mark_eV": -5.7, "upper_mark_eV": -0.8}}, "shares_within_0.3_eV_of_the_valence_band_top_percent": {"Se 4p": 55, "Cu 3d": 35, "Bi 6s": 4, "Bi 6p": 2, "Al 3p": 1, "the rest": 3}, "shares_within_0.3_eV_of_the_conduction_band_bottom_percent": {"Bi 6p": 57, "Al 3p": 16, "Se 4p": 10, "Cu 3d": 3, "the rest": 15}, "shares_of_the_highest_filled_state_percent": {"Se 4p": 68, "Cu 3d": 22, "Bi 6s": 7, "Bi 6p": 1, "the rest": 1}, "shares_of_the_lowest_empty_state_percent": {"Bi 6p": 62, "Al 3p": 18, "Se 4p": 7, "the rest": 14}}, "structure": {"cell": {"a": 5.896, "c": 11.106}, "sites": [["Bi", "2a", 0, 0, 0], ["Cu", "4d", 0, 0.5, 0.25], ["Al", "2b", 0, 0, 0.5], ["Se", "8i", 0.2176, 0.2176, 0.359]], "relaxed_in": "r²SCAN+rVV10", "starting_structure": "a calculated one from the Alexandria database"}, "ground_state": {"method": "r²SCAN+rVV10", "program": "our DFT code", "energy_above_hull_meV_per_atom": 87, "magnetic_order": "none"}, "notes_on_the_results": {"notes": ["Part of Bi 6p lies far down, among the s bands, which pull its lower mark down to −9.8 eV, and can pull its centre too, which comes out at −4.09 eV, so neither is given as a value.", "Part of Al 3p lies far down, among the s bands, which pull its lower mark down to −14.0 eV, and can pull its centre too, which comes out at −6.95 eV, so neither is given as a value.", "Energies are from the valence-band top, and states are counted down to −12 eV, or −17 for Bi 6s, Bi 6p, Al 3p and Se 4p. A shell may have gaps between its marks, so its centre is a mean and needn't be a level. Weight in a distant band can pull a mark far out, and the centre too."]}, "run_times": {"this_property": ["Our DFT code, r²SCAN+rVV10 single point with density of states (8 atoms, 6×6×6 k-mesh, 11×11×11 k-mesh for the density of states): 24 s on 16 vCPUs (AMD EPYC)."]}}